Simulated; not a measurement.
{"formula": "NH4LiPO3F", "space_group": "P2_1/c", "property": "dielectric response", "method": {"name": "r²SCAN perturbation theory for the field, and r²SCAN+rVV10 finite displacements for the vibrations, at 0 K", "program": "dft"}, "notes": ["Harmonic stretches of bonds to H lie several per cent above the real ones.", "Any group that turns in the real crystal, and would add to the static permittivity, is held here in one orientation.", "The indices and the reflectance, at normal incidence, hold well below the gap and above the vibrations, and the polarisability is by Clausius and Mossotti's relation. A single permittivity is a mean over directions, and the single index and the reflectance follow from the mean electronic permittivity. The principal indices are listed lowest first, and the birefringence is their spread.", "Tensors have x along a and y in the plane of a and b, and a Born tensor is that of the atom at its site's listed position, with a row for each direction of the field. An element's sites are numbered in the structure's order.", "The listed frequencies are harmonic, at Γ and transverse, with each degenerate set given once. Stability away from Γ wasn't calculated.", "The remaining notes are on the crystal's structure and ground state.", "The gap in r²SCAN+rVV10 is typically 20 to 30% too narrow, by our tests."], "structure": {"cell": {"a": 5.47, "b": 4.935, "c": 14.084, "beta": 91.36}, "sites": [["Li", "4e", 0.1835, 0.0601, 0.2459], ["P", "4e", 0.297, 0.5653, 0.1429], ["O", "4e", 0.1269, 0.0714, 0.7106], ["O", "4e", 0.2409, 0.6365, 0.6257], ["O", "4e", 0.4335, 0.012, 0.3397], ["N", "4e", 0.24, 0.5439, 0.4225], ["H", "4e", 0.0602, -0.0053, 0.9029], ["H", "4e", 0.2548, -0.0601, 0.9955], ["H", "4e", 0.3025, 0.7209, 0.3912], ["H", "4e", 0.3407, 0.1172, 0.8991], ["F", "4e", 0.2396, 0.0733, 0.5424]], "relaxed_in": "r²SCAN+rVV10", "starting_structure": "a measured one from the Crystallography Open Database"}, "values": {"static_permittivity": 5.54, "electronic_permittivity": 2.32, "ionic_permittivity": 3.22, "refractive_index": 1.52, "principal_refractive_indices": [1.502, 1.534, 1.537], "birefringence": 0.035, "reflectance_below_the_gap": 0.043, "electronic_polarisability_Å3_per_formula_unit": 6.95, "static_permittivity_tensor": [[5.25, 0, -0.29], [0, 6.1, 0], [-0.29, 0, 5.27]], "electronic_permittivity_tensor": [[2.35, 0, -0.03], [0, 2.35, 0], [-0.03, 0, 2.27]], "born_charges_e": [{"site": "Li", "mean": 1.05, "tensor": [[1.09, 0.05, 0.04], [-0.04, 1.05, 0.07], [-0.02, -0.04, 1.02]]}, {"site": "P", "mean": 3.14, "tensor": [[3.28, -0.14, -0.07], [-0.1, 3.28, -0.08], [-0.12, -0.33, 2.87]]}, {"site": "O1", "mean": -1.45, "tensor": [[-1.58, 0.21, 0.37], [0.21, -1.41, -0.26], [0.46, -0.37, -1.37]]}, {"site": "O2", "mean": -1.59, "tensor": [[-1.41, -0.38, -0.06], [-0.36, -1.99, -0.26], [-0.04, -0.3, -1.36]]}, {"site": "O3", "mean": -1.56, "tensor": [[-2.09, -0.31, -0.09], [-0.29, -1.48, 0.01], [-0.11, -0.04, -1.12]]}, {"site": "N", "mean": -0.77, "tensor": [[-0.8, -0.18, 0.06], [-0.21, -0.8, -0.04], [0.01, -0.01, -0.72]]}, {"site": "H1", "mean": 0.56, "tensor": [[0.94, -0.24, 0.19], [-0.34, 0.4, -0.07], [0.18, -0.06, 0.33]]}, {"site": "H2", "mean": 0.5, "tensor": [[0.24, 0.01, -0.03], [0.01, 0.31, -0.22], [-0.01, -0.11, 0.95]]}, {"site": "H3", "mean": 0.59, "tensor": [[0.47, 0.41, -0.2], [0.31, 0.89, -0.34], [-0.14, -0.26, 0.4]]}, {"site": "H4", "mean": 0.46, "tensor": [[0.46, 0.22, -0.11], [0.19, 0.6, -0.13], [-0.09, -0.14, 0.33]]}, {"site": "F", "mean": -0.93, "tensor": [[-0.61, 0.06, -0.11], [0.08, -0.85, 0.42], [-0.13, 0.35, -1.34]]}], "infrared_active_frequencies_cm-1": [87, 93, 103, 117, 117, 131, 143, 164, 177, 194, 217, 225, 228, 242, 263, 341, 348, 354, 362, 375, 389, 406, 428, 432, 438, 448, 455, 491, 511, 532, 538, 553, 557, 574, 586, 593, 594, 765, 797, 1002, 1005, 1120, 1121, 1159, 1166, 1467, 1468, 1470, 1470, 1509, 1515, 1722, 1723, 1730, 1730, 3077, 3081, 3180, 3182, 3247, 3273, 3362, 3372], "permittivity_that_each_adds": [0.02, 0.04, 0.01, 0.0, 0.04, 0.04, 0.04, 0.06, 0.24, 0.5, 0.2, 0.41, 0.14, 0.19, 0.0, 0.1, 0.01, 0.03, 0.12, 0.0, 0.01, 0.03, 0.01, 0.08, 0.01, 0.04, 0.07, 0.05, 0.01, 0.15, 0.02, 0.03, 0.02, 0.01, 0.0, 0.01, 0.03, 0.06, 0.03, 0.01, 0.02, 0.04, 0.06, 0.09, 0.01, 0.0, 0.0, 0.01, 0.01, 0.01, 0.0, 0.0, 0.0, 0.0, 0.0, 0.01, 0.02, 0.01, 0.0, 0.02, 0.0, 0.01, 0.01], "other_optical_frequencies_cm-1": [54, 62, 84, 91, 109, 109, 126, 127, 134, 155, 174, 178, 194, 207, 222, 238, 251, 252, 339, 343, 351, 369, 370, 376, 405, 423, 430, 435, 445, 464, 491, 504, 524, 534, 541, 552, 567, 574, 590, 596, 788, 790, 1008, 1011, 1117, 1129, 1167, 1176, 1449, 1449, 1496, 1496, 1516, 1522, 1730, 1731, 1775, 1775, 3082, 3082, 3189, 3189, 3211, 3212, 3361, 3361], "highest_polar_longitudinal_frequency_cm-1": 3387}, "ground_state": {"method": "r²SCAN+rVV10", "program": "dft", "energy_above_hull_meV_per_atom": 0, "magnetic_order": "none"}, "notes_on_the_results": {"notes": ["Light that passes straight through the layers has indices of 1.534 and 1.534, which differ by 0.000.", "For a field straight across the layers the static permittivity is 5.27. Of the 3.22 that the ions add to the mean permittivity, 0.50 comes from the vibration at 194 cm⁻¹ (kinetic energy 59% N, 20% H and 13% O) and 0.41 from that at 225 cm⁻¹ (50% N, 27% O and 15% H). The lowest vibration that adds 0.1 or more is at 177 cm⁻¹ (58% N, 19% H and 14% O), and adds 0.24. The polar vibrations' mean frequency, weighted by what each adds and taken over inverse squares, is 242 cm⁻¹. That leaves out those under 117 cm⁻¹, which together add only 0.07.", "The lowest optical vibration's kinetic energy is 45% O, 27% P and 13% F, and the highest one's 93% H.", "The structure's symmetry forbids piezoelectricity."], "on_the_method": {"known_error": "In our tests against measurements, in r²SCAN, electronic permittivities of main-group and closed-shell compounds were typically 4% too high (65 crystals), and static ones under 20 were 4% off (85, mostly measured at room temperature), but no tested crystal was molecular or hydrogen-bonded."}}, "run_times": {"this_property": ["r²SCAN+rVV10 finite-difference Γ-point phonons with their ground state (44 atoms, 32 k-points): 5.7 min on 16 vCPUs (AMD EPYC).", "r²SCAN DFPT permittivity and Born charges with their ground state (44 atoms, 32 k-points, further k-points of its own for the field's response): 27 s on 16 vCPUs (AMD EPYC).", "Together these used 99 vCPU-minutes."]}}